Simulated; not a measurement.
{"fragment": "H2", "formula": "H2", "covered_by": "Cl*, 9 in the cell, or 8.1 a nm²", "face": "CoSi₂(111)", "about": "Part of a network of reactions for the thermal atomic layer deposition of CoSi2 on itself. The slab was cut from the crystal at rev-vdW-DF2's lattice (a = 5.349 Å), and is 10.7 Å thick, with its lowest 50% of atoms held and Si outermost. In rev-vdW-DF2 it had the lowest surface energy of 18 endings of 9 low-index faces that aren't polar, each in its smallest cell, at chemical potentials midway between those of the film's equilibria with its two neighbouring solids. In rev-vdW-DF2's tests of this slab with Cl, CO and an adatom, a finer k-mesh than the energies' moved an energy of adsorption by up to 0.02 eV (1.6%), a wider cell (where the site was the same) by 0.01 eV (1.2%), and more held layers by 0.09 eV (7.5%), where the percentages are of those energies' mean size.", "method": "Plane-wave PAW DFT in our DFT code. rev-vdW-DF2 made the structures and vibrations, from starts that learned potentials proposed, and r²SCAN+rVV10, optB88-vdW and RPBE are single points on those structures. optB88-vdW is close kin to rev-vdW-DF2, so their agreement shows little. RPBE has no dispersion, so it binds large fragments too weakly, to the slab and to each other. A star marks what is adsorbed. Energies are electronic, with no zero-point energy unless they say so. PET-MAD ran with D3 dispersion. The slab is Co36Si72, with its lowest 54 atoms held, in a cell of 1.12 nm² by 30 Å, with a dipole correction. Its k-mesh is 2×2 shifted for structures and 3×3 shifted for energies, which are extrapolated from a Gaussian smearing of 0.2 eV. Each energy had a search for lower electronic states. rev-vdW-DF2's also tested for a magnet, and the other methods have spin only where it found one. In a bond or a structure the slab's atoms are marked (s) and the layer's (l), and z is from the slab's highest atom under the layer alone. Atoms count as bonded within 1.22 times the sum of their covalent radii plus 0.1 Å, and hollows of different stacking aren't told apart. Wavenumbers are with the slab held still, so by the reduced mass the stretch of a bond to one of its atoms is too low, by up to about half where that atom is much the lighter. The layer is held still too, so the stretch of a heavy atom's bond to one of its light atoms can be several times too low. The layer's copies are spectators, and whatever the equation names is added to them. Every structure has that same count, which stay whole on the slab but are arranged anew, and its energy is taken against the layer alone, as its own search arranged it, which needn't be the lowest way. What is added can squeeze the spectators into the rest of a small cell, which can cost more than on a wide face at this coverage. Only a metal atom that is added, bare or in a complex, may bond to spectators, and not if one of its ligands is their like. Any other bond to one counts as another species, and so as another step. Whether such a layer would form, or last at a process's temperature, isn't tested here.", "the_layer_alone_in_rev-vdW-DF2": {"copies_by_their_bonds": {"Cl to 1 Si": 9}, "it_rebuilds_the_face": "It moves atoms of the slab by up to about 0.9 Å."}, "known_errors": ["Against 9 binding energies of H, O and small molecules on Ru, Rh and Ir, derived from measurements, the mean absolute error was 0.33 eV (29% of the mean size) in rev-vdW-DF2, 0.49 (43%) in r²SCAN+rVV10, 0.33 (29%) in optB88-vdW and 0.29 (25%) in RPBE. In rev-vdW-DF2, all of them were too strong. RPBE's error is mostly that of NH₃ and two alkanes, which it binds too weakly or not at all. In rev-vdW-DF2, 7 differences between them of over 0.2 eV (0.61 on average) were 25% off, and 100% had the right sign. So rev-vdW-DF2 missed our pass mark (0.2 eV and 25%, with differences under 50% off and 85% right in sign). Trends between faces are barely tested. No measured case had a halogen, a precursor or a large ligand, or was on Mo or a compound.", "That check is of clean faces. Among spectators only two values were checked, water's binding among O on Ru and CO's barrier to burning among O on Rh (with 0.44 of a layer, against the measured 0.5), and the mean absolute error was 0.18 eV (20% of the mean size) in rev-vdW-DF2, 0.33 (37%) in r²SCAN+rVV10, 0.18 (21%) in optB88-vdW and 0.27 (30%) in RPBE. These are too few for a pass.", "A lower arrangement may exist. A fragment that is no step's reactant has seldom had such a start.", "Of 161 random states and tops on covered faces, a search twice as long from another seed found one lower by over 0.1 eV for 29 (18%), by 1.12 eV at most, and only a higher one for 25. It found one for 1 of the 2 that had none.", "In 14 random cases with no spin in the narrower cells, VASP's r²SCAN+rVV10 gave the saddles' heights over their two ends within 0.008 eV of this program's on average (1.0% of their mean size), and 0.04 eV at worst."], "search": "The learned potential PET-MAD relaxed 56 starts, and then 32 changes to the lowest. The starts brought the free molecule down onto the layer or into a hole in it, or took its poses from the clean face, so a lower form may lie behind a barrier. Some were set aside, as it left the surface (9 starts). Another learned potential relaxed the lowest again. DFT relaxed 3 of the proposed structures.", "reaction": "H2(g) → H2*", "its_energy_eV": {"covered": {"rev-vdW-DF2": -0.04, "r²SCAN+rVV10": -0.04, "optB88-vdW": -0.06, "RPBE": 0.0, "range": "0.06 eV, of values near zero (0.02 eV without RPBE)", "signs": "too near zero to tell"}, "clean": {"rev-vdW-DF2": -0.05, "r²SCAN+rVV10": -0.04, "optB88-vdW": -0.06, "RPBE": 0.01}}, "rise_from_the_clean_face_eV": {"rev-vdW-DF2": 0.01, "r²SCAN+rVV10": 0.01, "optB88-vdW": 0.01, "RPBE": -0.01, "range": "0.02 eV, of values near zero (0.00 eV without RPBE)", "signs": "too near zero to tell"}, "in_rev-vdW-DF2": {"bonded": "it lies clear of the slab", "bonded_on_the_clean_face": "no bond to the slab", "bonds_to_the_slab_Å": "none, and the nearest contact is 5.01 Å", "own_bonds_Å": {"H1–H2": 0.75}, "bader_charge_e": -0.0, "bader_charges_e": {"H1": -0.0, "H2": 0.0}, "work_function_eV": {"the_layer_alone": 5.96, "with_it": 5.96}, "wavenumbers_cm-1": "68 77 117 125 148 4294", "to_the_nearest_spectators_Å": ["H2–Cl(l) 3.27", "H2–Cl(l) 3.32", "H2–Cl(l) 3.33"], "structure_Å": "H1 0.00 0.00 5.29; H2 0.00 0.01 4.54; Cl(l) -1.85 -1.05 2.06; Cl(l) 1.93 -1.05 2.06; Cl(l) 0.04 2.23 2.06"}, "notes_on_the_results": {"doubts": ["H2*, with the layer, moves an atom of the slab by about 0.93 Å, so it doesn't simply lie on the face as that was cut."]}, "run_times": ["a search for a fragment's layers with the learned potential PET-MAD (126 atoms): 2,509 s on 16 vCPUs (AMD EPYC).", "anneals by molecular dynamics, and relaxations with a learned potential, and not DFT (117 atoms): 111 s on one shared H100.", "relaxations with a learned potential, and not DFT, 2 runs (117 to 119 atoms): 1 s each on one shared H100.", "rev-vdW-DF2 relaxation of a slab in our DFT code, 5 runs (117 to 119 atoms): 76 to 335 s each on 16 vCPUs (AMD EPYC, Intel Xeon).", "rev-vdW-DF2 single point on a slab in our DFT code, with a search for lower electronic states, 4 runs (117 to 119 atoms): 38 to 886 s each on 16 vCPUs (AMD EPYC, Intel Xeon).", "a search for a fragment's poses with the learned potential PET-MAD (110 atoms): 230 s on 16 vCPUs (AMD EPYC).", "a search for a fragment's poses among spectators with the learned potential PET-MAD (119 atoms): 341 s on 16 vCPUs (AMD EPYC).", "r²SCAN+rVV10 single point on a slab in our DFT code, with a search for lower electronic states, 2 runs (117 to 119 atoms): 228 to 446 s each on 16 vCPUs (Intel Xeon).", "optB88-vdW single point on a slab in our DFT code, with a search for lower electronic states, 2 runs (117 to 119 atoms): 86 to 111 s each on 16 vCPUs (Intel Xeon).", "RPBE single point on a slab in our DFT code, with a search for lower electronic states, 2 runs (117 to 119 atoms): 155 to 162 s each on 16 vCPUs (Intel Xeon).", "rev-vdW-DF2 force constants of an adsorbate by finite differences in our DFT code (119 atoms): 329 s on 16 vCPUs (AMD EPYC)."]}